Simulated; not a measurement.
{"formula": "CuAlS2", "space_group": "I-42d", "property": "the volume at which its energy is least, and the bulk modulus", "method": {"name": "AFQMC on the volume, starting from the crystal as relaxed in r²SCAN", "program": "Our DFT code; VASP 6.6.1", "by_quantity": ["bulk modulus: AFQMC, under hydrostatic pressure; in a supercell of 8 atoms, carried to the infinite crystal by the RPA", "volume: AFQMC; in a supercell of 8 atoms, carried to the infinite crystal by the RPA"], "in_general": "Auxiliary-field quantum Monte Carlo (AFQMC), without a constraint, in a supercell of up to 168 electrons, carried to the infinite crystal by Hartree–Fock and the random-phase approximation (RPA). It takes three volumes, without vibrations. For twelve simple crystals its volumes lay 0.9% above the measurements in Goldzak et al. (2022) on average, and r²SCAN's 1.2%. Its bulk moduli missed by 2% (at most 8%), and r²SCAN's by 3%. Our DFT code does the random walk, with harder atomic datasets than a ground state's, at their own cutoff. VASP gives Hartree–Fock and the RPA. Our own scripts choose the supercells, extrapolate in the basis and the k-mesh, and add the parts.", "caveats": ["Our DFT code calculated the energy by auxiliary-field quantum Monte Carlo (AFQMC) at 16.61, 18.36 and 20.29 Å³ per atom, in a supercell of 8 atoms at one k-point, with a basis made from PBEsol's orbitals. VASP carried it to the infinite crystal by the random-phase approximation (RPA) on Hartree–Fock orbitals. The cell's shape changes as it does under a slight pressure in r²SCAN. At each volume, r²SCAN relaxed the atoms.", "The errors are judged from the walk's noise, and from our tests on other crystals against measurements and in larger supercells.", "Correlation in the outer cores of Al and As is left out here, and in tests with the RPA that omission enlarged three compounds' volumes by 0.7 to 2.5%."]}, "notes": ["Our DFT code calculated the energy by auxiliary-field quantum Monte Carlo (AFQMC) at 16.61, 18.36 and 20.29 Å³ per atom, in a supercell of 8 atoms at one k-point, with a basis made from PBEsol's orbitals. VASP carried it to the infinite crystal by the random-phase approximation (RPA) on Hartree–Fock orbitals. The cell's shape changes as it does under a slight pressure in r²SCAN. At each volume, r²SCAN relaxed the atoms.", "The errors are judged from the walk's noise, and from our tests on other crystals against measurements and in larger supercells. The curve's shape is r²SCAN's: the volume takes only its slope from AFQMC, and the bulk modulus its curvature too."], "structure": {"cell": {"a": 5.294, "c": 10.478}, "sites": [["Cu", "4a", 0, 0, 0], ["Al", "4b", 0, 0, 0.5], ["S", "8d", 0.2568, 0.25, 0.125]], "relaxed_in": "r²SCAN", "starting_structure": "a measured one from the Crystallography Open Database"}, "values": {"volume_by_AFQMC_in_Å³_per_atom": 18.4, "correction_by_AFQMC_to_the_volume_in_%": 0.2, "bulk_modulus_by_AFQMC_in_GPa": 87}, "notes_on_the_results": {"notes": ["Volume by AFQMC: 18.40 ± 0.38 Å³ per atom, with the atoms at rest, which is 0.2% larger than r²SCAN's 18.36. The difference is no more than the error, so it doesn't settle which volume is the larger.", "Bulk modulus by AFQMC: 87 ± 10 GPa, at that volume. On the same path r²SCAN gives 88 GPa, at its own volume.", "From the smallest volume to the largest, AFQMC's energy changes by −14 meV per atom, and r²SCAN's by −9. Of AFQMC's, Hartree–Fock gives −257, the RPA's correlation 210 and the walk 33.", "Found in the same way, and set against r²SCAN's, the volume with Hartree–Fock alone is far over 5% larger, and with the RPA on Hartree–Fock orbitals it is about 2% larger."], "on_the_method": {"uncertainty_of_the_calculation": {"bulk modulus": "10.0 GPa", "volume": "0.38 Å³ per atom"}}}, "run_times": {"this_calculation": ["Our DFT code, PBEsol ground state (8 atoms, 3×3×3 k-mesh): 3 s on 4 vCPUs (AMD EPYC).", "Our DFT code, r²SCAN relaxation in a fixed cell, 5 runs (8 atoms, 245 k-points): from 14 s (1 step) to 38 s (3 steps) on 4 vCPUs, summing to 2.2 min.", "Our DFT code, free-projection AFQMC energy with its PBEsol orbitals, 3 runs (8 atoms, 1 k-point, 52 correlated electrons, 169 orbitals): from 3.6 min to 3.8 min (both of those: statistical error of 2.1 meV per atom) on 32 vCPUs (AMD EPYC), summing to 11 min."]}}